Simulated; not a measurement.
{"formula": "C26H24Cl2FeN8O10S2", "space_group": "P-1", "property": "orbital make-up of the electronic states", "method": {"name": "r²SCAN+rVV10, with Löwdin's projections of the states", "program": "our DFT code", "known_error": "In our tests on 61 crystals, our DFT code and VASP agreed within 0.05 eV on a centre and 1 point on a share nine times in ten, but another choice of orbitals often changes a share by 10 to 60% of itself, and typically moves a centre by 0.1 eV, or by 0.3 for an early metal's d and 0.7 for a metal's p."}, "notes": ["Our DFT code projects the states on free atoms' orbitals, made orthogonal by Löwdin's method, and our own script averages over energy, so counts and shares are approximate.", "A shell's centre is the mean energy of the middle 80% of its filled states, over all its element's atoms, and its marks are the means around their 10% and 90% points. Its count includes its share of the bonds, so a formally empty shell has one too.", "What a shell has below the lowest energy that is counted, as in the 2s bands of N, O and F, is left out, so its count can be short.", "Energies are from the valence-band top, and states are counted down to −12 eV. A shell may have gaps between its marks, so its centre is a mean and needn't be a level. Weight in a distant band can pull a mark far out, and the centre too.", "The shares of the highest filled and the lowest empty state are means over any states that are degenerate with them. Those within 0.3 eV can differ, since a flatter band nearby can outweigh that state.", "The rest of the states lies in shells that aren't named, such as most elements' outer s, or in no orbital, as between the atoms. Most metals' empty p shells aren't projected on, so their neighbours' counts and shares take in part of that weight."], "caution": "The crystal's structure or ground state is in some doubt; see the notes after the results.", "values": {"filled_shells": {"Fe 3d": {"electrons_per_atom": 6.5, "centre_eV": -0.67, "lower_mark_eV": -5.0, "upper_mark_eV": 0.0}, "C 2p": {"electrons_per_atom": 2.6, "centre_eV": -5.84, "lower_mark_eV": -9.5, "upper_mark_eV": -2.4}, "O 2p": {"electrons_per_atom": 4.6, "centre_eV": -4.76, "lower_mark_eV": -9.1, "upper_mark_eV": -2.3}, "N 2p": {"electrons_per_atom": 3.3, "centre_eV": -5.27, "lower_mark_eV": -9.7, "upper_mark_eV": -2.2}, "H 1s": {"electrons_per_atom": 0.6, "centre_eV": -6.44, "lower_mark_eV": -9.6, "upper_mark_eV": -3.8}, "S 3p": {"electrons_per_atom": 3.7, "centre_eV": -5.0, "lower_mark_eV": -8.8, "upper_mark_eV": -2.7}, "Cl 3p": {"electrons_per_atom": 1.4, "centre_eV": -9.15, "lower_mark_eV": -9.6, "upper_mark_eV": -7.3}}, "shares_within_0.3_eV_of_the_valence_band_top_percent": {"Fe 3d": 81, "C 2p": 11, "O 2p": 4, "N 2p": 1, "S 3p": 1, "H 1s": 1, "the rest": 1}, "shares_within_0.3_eV_of_the_conduction_band_bottom_percent": {"C 2p": 59, "N 2p": 21, "S 3p": 14, "Fe 3d": 2, "the rest": 3}, "shares_of_the_highest_filled_state_percent": {"Fe 3d": 84, "C 2p": 11, "O 2p": 4, "N 2p": 1, "the rest": 1}, "shares_of_the_lowest_empty_state_percent": {"C 2p": 60, "N 2p": 21, "S 3p": 15, "the rest": 4}}, "structure": {"cell": {"a": 8.706, "b": 9.301, "c": 9.482, "alpha": 88.39, "beta": 89.47, "gamma": 73.29}, "sites": [["Fe", "1a", 0, 0, 0], ["C", "2i", 0.025, 0.7434, 0.5419], ["C", "2i", 0.028, 0.4697, 0.2794], ["C", "2i", 0.0654, 0.5777, 0.1808], ["C", "2i", 0.1169, 0.2358, 0.3821], ["C", "2i", 0.1181, 0.4982, 0.6493], ["C", "2i", 0.1446, 0.608, 0.5582], ["C", "2i", 0.1743, 0.6996, 0.0009], ["C", "2i", 0.2167, 0.9732, 0.745], ["C", "2i", 0.244, 0.7615, 0.8853], ["C", "2i", 0.3037, 0.0742, 0.0672], ["C", "2i", 0.3437, 0.8969, 0.6606], ["C", "2i", 0.3739, 0.6795, 0.8079], ["C", "2i", 0.4257, 0.7485, 0.693], ["O", "2i", 0.1664, 0.0357, 0.1236], ["O", "2i", 0.2817, 0.8173, 0.3131], ["O", "2i", 0.4528, 0.1767, 0.6402], ["O", "2i", 0.482, 0.5931, 0.3717], ["O", "2i", 0.4913, 0.7152, 0.1501], ["N", "2i", 0.0124, 0.28, 0.8316], ["N", "2i", 0.0507, 0.7909, 0.0668], ["N", "2i", 0.1439, 0.3393, 0.2935], ["N", "2i", 0.1663, 0.9087, 0.8576], ["H", "2i", 0.0425, 0.8311, 0.4715], ["H", "2i", 0.207, 0.3905, 0.6653], ["H", "2i", 0.213, 0.1314, 0.3925], ["H", "2i", 0.1555, 0.0907, 0.7254], ["H", "2i", 0.2062, 0.9529, 0.1934], ["H", "2i", 0.257, 0.5883, 0.5015], ["H", "2i", 0.2619, 0.1655, 0.9899], ["H", "2i", 0.3644, 0.1117, 0.1529], ["H", "2i", 0.3853, -0.0226, 0.0174], ["H", "2i", 0.3788, 0.9551, 0.5714], ["H", "2i", 0.4303, 0.5627, 0.8356], ["H", "2i", 0.4742, 0.313, 0.3703], ["S", "2i", 0.2247, 0.5186, 0.0646], ["Cl", "2i", 0.453, 0.7362, 0.2984]], "relaxed_in": "r²SCAN+rVV10", "starting_structure": "a measured one from the Crystallography Open Database"}, "ground_state": {"method": "r²SCAN+rVV10", "program": "our DFT code", "energy_above_hull_meV_per_atom": 490, "magnetic_order": "none"}, "notes_on_the_results": {"notes": ["The remaining notes are on the crystal's structure and ground state.", "Its volume ends 6% smaller than in the measured structure from which it began. The calculation leaves out thermal and zero-point expansion.", "An atom of Fe has a shortest bond of 1.95 Å, against 2.09 in the starting structure. So it may have ended in a lower spin state than the real crystal's, and then the structure, moments and gap aren't the real one's.", "In our tests on crystals of molecules, so narrow a gap in r²SCAN+rVV10 was typically 40 to 50% narrower than HSE06's."]}, "run_times": {"this_property": ["Our DFT code, r²SCAN+rVV10 single point with density of states (73 atoms, 3×3×3 k-mesh, 294-point k-mesh for the density of states): 4.0 min on 16 vCPUs (Intel Xeon)."]}}